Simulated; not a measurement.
{"formula": "AgPdF6", "space_group": "P-1", "property": "band gap", "method": {"name": "HSE06, without phonons or spin–orbit coupling", "program": "dft", "known_error": "We have no test on such magnets, and in our tests on 44 magnetic insulators of 3d metals HSE06 missed the measured gap by 0.7 eV on average."}, "notes": ["The least direct gap is taken within one spin.", "HSE06's band edges were sought on its k-mesh, at points where the ground state's bands lie at or near their edges, and where its own levels pointed to a narrower gap. So a place that symmetry doesn't fix is usually taken from those bands, and is only rough.", "Coordinates of k are in the reciprocal axes of the conventional cell.", "The remaining notes are on the crystal's structure and ground state.", "r²SCAN can choose the wrong magnetic order, or give one to a crystal that really has none."], "values": {"band_gap_eV": 2.33, "gap_type": "indirect", "valence_top_at": "near k = (0.17, 0.14, 0.48)", "conduction_bottom_at": "zone-boundary point k = (0.5, 0, 0)", "least_direct_gap_eV": 2.37, "least_direct_gap_at": "near k = (0.23, 0.15, 0.52)", "sizes_of_the_largest_moments_within_atomic_spheres_μB": {"Ag": 0.64}}, "structure": {"cell": {"a": 4.973, "b": 5.037, "c": 10.033, "alpha": 77.1, "beta": 77.61, "gamma": 60.98}, "sites": [["Ag", "1a", 0, 0, 0], ["Ag", "1h", 0.5, 0.5, 0.5], ["Pd", "2i", 0.2019, 0.2856, 0.2497], ["F", "2i", 0.0768, 0.6717, 0.8687], ["F", "2i", 0.138, 0.437, 0.6328], ["F", "2i", 0.1579, 0.951, 0.3626], ["F", "2i", 0.2607, 0.6265, 0.1361], ["F", "2i", 0.4654, 0.9791, 0.8658], ["F", "2i", 0.4898, 0.2318, 0.3672]], "relaxed_in": "r²SCAN", "starting_structure": "a calculated one from the Alexandria database"}, "ground_state": {"method": "r²SCAN", "program": "dft", "energy_above_hull_meV_per_atom": 0, "band_gap_eV": 0.61, "magnetic_order": "ferromagnetic", "kind_of_order_is_decided_in_this_method": null}, "notes_on_the_results": {"notes": ["Both edges belong to the minority spin.", "The remaining notes are on the crystal's structure and ground state.", "The starting structure has space group R-3 with 8 atoms in the primitive cell.", "The search for the ground state also went on from the structure and moments of another calculation of this crystal, which had ended lower than its usual starts, and whose times aren't counted here. That calculation began from the measured structure.", "An antiferromagnet with a longer period may be lower."]}, "run_times": {"this_property": ["HSE06 single point with band energies (16 atoms, 32 k-points, bands at 8 k-points, spin-polarised): 70 s on 16 vCPUs (Intel Xeon).", "PBEsol+U single point (16 atoms, 12 k-points, spin-polarised): 28 s on 4 vCPUs (Intel Xeon).", "PBEsol+U single point (16 atoms, 12 k-points, spin-polarised): 18 s on 16 vCPUs (Intel Xeon).", "PBEsol+U search for the lowest filling of the orbitals (16 atoms, 12 k-points, spin-polarised, light settings): 33 s on 4 vCPUs (Intel Xeon).", "HSE06 single point with band energies (16 atoms, 32 k-points, bands at 8 k-points, spin-polarised): 4.6 min on 16 vCPUs (Intel Xeon).", "Together these used 1.7 vCPU-hours."]}}